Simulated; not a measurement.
{"formula": "K2NiMo2O8", "space_group": "Cmce", "property": "band gap and magnetic moments under pressure", "method": {"name": "r²SCAN+U (U = 2.4 eV on Ni and 2.7 eV on Mo), from cells of slightly less and more volume with the shape and atoms relaxed, at 0 K", "program": "dft", "known_error": "In our tests of r²SCAN on nine mostly stiff crystals without moments, the gap's dE/d ln V was on average 1.0 eV from the measured one and its dE/dP 7 meV per GPa, though a soft crystal's error per GPa can be many times that, and those tests say nothing of a magnet's slopes."}, "notes": ["The remaining notes are on the crystal's structure and ground state.", "In our tests on oxides of divalent Mn or Ni, the gap in r²SCAN with a U was mostly too narrow, by up to 1.8 eV.", "r²SCAN+U can choose the wrong magnetic order, or give one to a crystal that really has none."], "structure": {"cell": {"a": 8.467, "b": 19.031, "c": 10.88}, "sites": [["K", "8e", 0.25, 0.2135, 0.25], ["K", "8f", 0, 0.1306, 0.5688], ["Ni", "8d", 0.1789, 0, 0], ["Mo", "8f", 0, 0.0304, 0.2831], ["Mo", "8f", 0, 0.1571, 0.9686], ["O", "8f", 0, 0.0029, 0.8731], ["O", "8f", 0, 0.1221, 0.2923], ["O", "8f", 0, 0.1843, 0.8137], ["O", "8f", 0, 0.233, 0.0604], ["O", "16g", 0.1627, 0.0028, 0.6358], ["O", "16g", 0.1759, 0.1091, 0.004]], "relaxed_in": "r²SCAN+U (U = 2.4 eV on Ni and 2.7 eV on Mo)", "starting_structure": "a measured one from the Crystallography Open Database"}, "values": {"gap_slope_with_pressure_meV_per_GPa": -47.9, "gap_slope_with_log_volume_eV": 2.0, "least_direct_gap_slope_with_log_volume_eV": 2.0, "log_moment_slope_with_log_volume": 0.0, "hydrostatic_bulk_modulus_GPa": 41.7}, "ground_state": {"method": "r²SCAN+U", "program": "dft", "energy_above_hull_meV_per_atom": 4, "band_gap_eV": 3.82, "magnetic_order": "antiferromagnetic"}, "notes_on_the_results": {"notes": ["With 2% less and more volume (steps of 0.02 in ln V), and the shape and atoms relaxed, in the same magnetic order, the pressure changes by +0.87 and −0.80 GPa, which is a bulk modulus of 41.7 GPa. Each 1% of volume changes a by 0.29%, b by 0.49% and c by 0.22%.", "The r²SCAN+U gap changes by −41 meV when squeezed and by +39 meV when stretched, so dE/d ln V is 2.00 eV and dE/dP is −47.9 meV per GPa.", "The gap stays direct, so the least direct gap has nearly the same slope.", "The integral of the spin density's size, which is 0.15 μB per atom, changes by +0.01% when squeezed and by 0.00% when stretched, so d ln m/d ln V is 0.00."]}, "run_times": {"this_property": ["r²SCAN+U relaxation in a fixed cell, 6 runs (52 atoms, 48 k-points, spin-polarised): from 1.8 min (4 steps) to 6.5 min (6 steps) on 16 vCPUs, summing to 29 min.", "r²SCAN+U single point with band energies, 3 runs (52 atoms, 48 k-points, bands at 16 k-points, spin-polarised): 96 s to 2.4 min each on 16 vCPUs (Intel Xeon), summing to 6.0 min.", "Together these used 9.3 vCPU-hours."]}}